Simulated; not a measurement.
{"material": "amorphous In₈₈Si₁₂ oxide", "nominal_atomic_percent": {"In": 34.38, "O": 60.94, "Si": 4.69}, "how_its_cells_were_made": "The learned potential PET-MAD-S 1.6 cooled 6 melts of about 99 atoms (starting temperature 3100 to 3600 K) at 68 to 240 K/ps, with its pressure corrected to DFT's, to 45% of their starting temperature, and then to 300 K in a few ps. VASP, in r²SCAN+rVV10 without spin, then relaxed each glass's atoms and volume at 0 K. Springs kept the hot anions from pairing. So fast a quench leaves more disorder than a real glass has, and the composition may really crystallise or unmix.", "cell": "Number 1 of 6. One cell's values scatter about the glass's.", "atoms_in_the_cell": {"In": 34, "O": 61, "Si": 5}, "structure": {"method": "A learned potential's quench, last relaxed in r²SCAN+rVV10 by our DFT code.", "cubic_cell_side_angstrom": 10.949, "positions_angstrom": {"In": [[1.49, 0.97, 1.7], [10.17, 3.47, 1.47], [5.94, 1.27, 5.88], [3.6, 0.7, 8.39], [2.97, 3.58, 7.08], [9.01, 4.25, 9.0], [1.65, 4.1, 9.99], [9.16, 2.2, 6.24], [4.77, 4.41, 3.84], [5.14, 8.02, 3.41], [6.31, 2.8, 8.76], [2.72, 7.3, 8.56], [4.66, 5.12, 10.15], [10.8, 6.07, 7.02], [8.09, 8.21, 5.81], [0.16, 1.43, 9.2], [7.13, 5.65, 1.33], [2.36, 5.97, 2.07], [5.68, 6.08, 6.8], [5.22, 9.48, 0.15], [7.33, 7.24, 9.45], [1.38, 0.21, 5.95], [10.06, 9.79, 0.52], [10.44, 6.68, 10.69], [1.59, 9.04, 3.51], [9.96, 9.44, 8.2], [1.21, 3.12, 4.53], [9.7, 0.09, 3.92], [4.44, 9.16, 6.22], [10.14, 6.31, 3.04], [7.44, 2.71, 3.3], [4.46, 0.56, 3.12], [2.44, 6.25, 5.21], [7.9, 1.19, 0.23]], "O": [[10.94, 5.28, 9.12], [0.28, 10.93, 7.77], [4.65, 2.27, 7.48], [8.47, 9.21, 3.9], [4.83, 9.62, 2.11], [6.59, 9.22, 9.59], [10.85, 10.57, 2.24], [7.98, 1.09, 4.68], [9.88, 7.93, 6.87], [3.28, 8.2, 4.61], [9.43, 8.39, 9.95], [0.34, 5.5, 1.25], [3.46, 1.77, 1.49], [2.5, 2.02, 5.73], [9.58, 0.33, 10.15], [1.04, 6.89, 3.69], [2.12, 2.31, 8.77], [6.06, 4.91, 8.61], [7.27, 2.42, 6.96], [8.82, 1.9, 1.96], [8.94, 4.95, 6.94], [6.71, 5.01, 5.26], [6.21, 4.11, 2.3], [5.96, 1.19, 1.22], [4.38, 6.24, 2.77], [8.91, 3.69, 4.66], [10.01, 2.71, 8.05], [10.78, 1.53, 5.16], [0.43, 2.65, 10.91], [7.35, 7.14, 7.47], [8.86, 4.89, 2.23], [2.96, 5.03, 0.35], [4.08, 5.03, 5.86], [1.38, 10.3, 0.05], [5.87, 6.69, 10.9], [3.02, 5.11, 8.65], [8.05, 10.04, 7.46], [2.05, 8.18, 1.56], [5.14, 10.62, 4.85], [0.65, 2.62, 2.65], [7.99, 9.91, 1.32], [7.85, 3.14, 10.29], [4.5, 7.6, 7.65], [1.2, 7.81, 10.02], [2.85, 10.22, 7.14], [8.51, 5.82, 10.46], [1.59, 7.19, 6.88], [3.5, 8.63, 10.26], [4.28, 0.38, 10.35], [8.99, 6.38, 4.8], [9.58, 7.93, 1.81], [5.38, 2.34, 4.09], [1.11, 4.6, 6.06], [2.43, 0.04, 3.38], [7.05, 7.54, 2.39], [6.9, 0.79, 9.35], [2.59, 4.53, 3.67], [5.51, 10.6, 7.54], [4.84, 2.97, 10.38], [6.03, 7.92, 5.29], [0.24, 9.78, 4.9]], "Si": [[8.19, 8.69, 2.38], [2.07, 8.81, 0.07], [4.64, 1.67, 0.38], [8.31, 5.0, 5.41], [6.82, 10.4, 8.46]]}}, "density": {"method": "The volume that VASP's r²SCAN+rVV10 gave after the learned potential's quench.", "known_error": "It was 4% from the measured density (root mean square) in 45 oxide glasses and dense films.", "g_per_cm3": 6.35}, "thermal_conductivity": {"method": "Calculated by the harmonic theory of Allen and Feldman, in r²SCAN+rVV10 without spin, by our plane-wave PAW DFT code. That relaxed the cell's atoms again at its volume, to 0.003 eV/Å, and found its force constants by perturbation theory, at 500 eV and Γ. They were interpolated to 4×4×4 wavevectors, with the long-ranged forces of the Born charges. A mode's diffusivity sums its couplings to the others by the heat flux, and we gave that sum's delta function a Gaussian's standard deviation of 1 meV, which is four spacings of the lower half of the modes. The modes have Bose–Einstein statistics, and the structure is frozen at every temperature. Anharmonicity, the long free paths of sound waves, any electrons' heat and a film's interfaces are left out.", "known_error": "It usually reads low, and it failed its check on films. For about 55 bulk oxide glasses at room temperature, it gave a median 0.8 of the measured value, and 0.65 to 1.1 for eight in ten. About a quarter of those were measured as diffusivities, which we multiplied by our own heat capacities. For 19 oxide and nitride films the median was 0.8 too, but that range was 0.5 to 1.6, and it predicted the changes between one laboratory's films no better than assuming none. In–Zn and In–Ga–Zn oxides read 0.45 to 0.75, and no oxide of Hf or Zr could be checked. Other temperatures are nearly unchecked, and the cold values can be much lower still, as Si₃N₄'s was at 100 K.", "at_300_k_w_per_m_k": 0.699, "along_x_y_and_z_at_300_k_w_per_m_k": [0.716, 0.66, 0.721], "by_temperature_w_per_m_k": {"100 K": 0.423, "150 K": 0.536, "200 K": 0.612, "250 K": 0.663, "300 K": 0.699, "400 K": 0.742, "500 K": 0.766, "600 K": 0.78}}, "dielectric_response": {"method": "Perturbation theory in r²SCAN+rVV10 by our DFT code, on a shifted 2×2×2 mesh, with the ions' part from the harmonic modes at Γ. One soft mode can dominate that part in a cell.", "known_error": "These weren't themselves checked against measurements. In 356 oxide cells both constants were a median 2% above those of a method in VASP, whose static constant erred by about 25% against measured oxides. That one was 1.6 to 1.8 times too high for five of nine films with much La or Zr, and only 0.4 to 0.6 of the four highest measured constants, those of Nb₂O₅, SrTa₂O₆, LaLuO₃ and a bismuth borate.", "electronic_dielectric_constant": 4.16, "static_dielectric_constant": 14.8, "mean_born_charges_e": {"In": 3.24, "O": -2.07, "Si": 3.21}}, "notes_on_the_results": {"remarks": ["1 of the 6 melts showed Bragg peaks at first, and ended amorphous only when cooled again, faster."]}, "run_times": ["r²SCAN+rVV10 relaxation, perturbation theory with a field and Allen–Feldman sums in our DFT code (100 atoms): 655 s on 16 vCPUs (AMD EPYC)."]}